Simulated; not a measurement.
{"formula": "YBiO4", "space_group": "P2/c", "property": "spin–orbit splittings at the band edges", "method": {"name": "r²SCAN with spin–orbit coupling", "program": "dft", "known_error": "In our tests on 11 semiconductors with no atom heavier than tellurium, r²SCAN's split-off energies were typically 5% under the measured ones (in Carrier and Wei, arXiv:cond-mat/0403409), while its gaps are usually too narrow, and its spin splittings have had only one test against measurement (Sakano et al., arXiv:1205.3005)."}, "notes": ["The bands, and so the gap, were made self-consistent with spin–orbit coupling, with no atom moved.", "The crystal has an inversion, which with time reversal keeps every level twofold, so no band's spins are split.", "Coordinates of k are in the reciprocal axes of the conventional cell.", "The remaining notes are on the crystal's structure and ground state.", "The gap in r²SCAN is typically 20 to 30% too narrow, by our tests."], "values": {"r²SCAN_gap_without_the_coupling_eV": 1.18, "r²SCAN_gap_with_the_coupling_eV": 1.21, "valence_top_at": "zone-boundary point k = (0, 0.5, 0)", "conduction_bottom_at": "Γ", "valence_spin_splitting_meV": 0, "valence_spin_splitting_coefficient_α_eV_Å": 0, "conduction_spin_splitting_meV": 0, "conduction_spin_splitting_coefficient_α_eV_Å": 0}, "structure": {"cell": {"a": 5.251, "b": 5.509, "c": 5.469, "beta": 94.42}, "sites": [["Y", "2e", 0, 0.234, 0.25], ["Bi", "2f", 0.5, 0.7144, 0.25], ["O", "4g", 0.2441, 0.0594, 0.5711], ["O", "4g", 0.253, 0.4507, 0.9782]], "relaxed_in": "r²SCAN", "starting_structure": "a calculated one, made by putting other elements into a structure from the Materials Project or the Crystallography Open Database and relaxing it with the learned potential PET-OMat"}, "ground_state": {"method": "r²SCAN", "program": "dft", "energy_above_hull_meV_per_atom": 0, "magnetic_order": "none"}, "notes_on_the_results": {"notes": ["Without the coupling, neither edge is a threefold level that lies clear of the other bands, so no split-off energy is given."]}, "run_times": {"this_property": ["r²SCAN+SOC single point with band energies (12 atoms, 60 k-points, with a search for the band edges): 53 s on 16 vCPUs (AMD EPYC)."]}}